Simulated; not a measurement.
{"formula": "Ce2Ni3Si5", "space_group": "Ibam", "property": "electric field gradients and quadrupole couplings", "method": {"name": "r²SCAN", "program": "our DFT code", "known_error": "In our tests on 74 crystals, none a known magnet or with a U, 83 quadrupole couplings lay typically 10% from the measured ones, but small ones can be far off, and in four salts with nearly degenerate d orbitals Fe's Mössbauer splittings were mostly 1.6 to 3 times too large."}, "notes": ["The gradients are for atoms at rest. Vzz is the tensor's principal value of largest size. A coupling is the size of eQVzz/h, for the isotope's tabulated quadrupole moment Q (Stone, IAEA, INDC(NDS)-0833, 2021). A site's number counts its element's sites in the structure's order.", "Spin–orbit coupling is left out, which can move the gradients at and beside Ce. In our tests it moved some heavy elements' by next to nothing, and Bi's in Bi₂Se₃ by over half.", "The gradients are those of the magnetic state, whose order, uneven filling of the orbitals or slight distortion can give a site a gradient or an asymmetry that the structure's symmetry forbids. Where it makes a site's atoms differ, the largest is given. An NQR line leaves out the hyperfine field of that order, which would split it.", "The remaining notes are on the crystal's structure and ground state.", "r²SCAN leaves the 4f electron of trivalent Ce at the Fermi level, which can make an insulator a metal. A partly filled 4f shell has several states in r²SCAN, and a calculation can end in one that is up to 0.1 eV per atom above the lowest.", "r²SCAN can give a metal moments that are too large, or that the real one lacks, and can choose the wrong order."], "caution": "Some of these results are doubtful; see the notes after them.", "values": {"sites": {"Ce": {"Vzz_1e21_V_per_m2": null}, "Ni1": {"Vzz_1e21_V_per_m2": 1.39, "asymmetry": 0.78, "Vzz_axis": "along b", "isotope": "61Ni", "quadrupole_coupling_size_MHz": 5.46, "highest_NQR_line_MHz": 2.99}, "Ni2": {"Vzz_1e21_V_per_m2": -0.62, "asymmetry": 0.26, "Vzz_axis": "at 83° to its shortest bond (to Si)", "isotope": "61Ni", "quadrupole_coupling_size_MHz": 2.44, "highest_NQR_line_MHz": 1.24}, "Si1": {"Vzz_1e21_V_per_m2": -3.25, "asymmetry": 0.3}, "Si2": {"Vzz_1e21_V_per_m2": -3.81, "asymmetry": 0.24}, "Si3": {"Vzz_1e21_V_per_m2": -2.73, "asymmetry": 0.09}}}, "structure": {"cell": {"a": 9.624, "b": 11.296, "c": 5.747}, "sites": [["Ce", "8j", 0.2374, 0.3701, 0], ["Ni", "4a", 0, 0, 0.25], ["Ni", "8j", 0.1117, 0.6334, 0], ["Si", "4b", 0.5, 0, 0.25], ["Si", "8g", 0, 0.2367, 0.25], ["Si", "8j", 0.1458, 0.1091, 0]], "relaxed_in": "r²SCAN", "starting_structure": "a calculated one from the Materials Project"}, "ground_state": {"method": "r²SCAN", "program": "our DFT code", "energy_above_hull_meV_per_atom": 0, "magnetic_order": "antiferromagnetic"}, "notes_on_the_results": {"notes": ["In 10²¹ V/m², Vzz comes out as −5.56 (asymmetry 0.41) at Ce. That isn't given as a value, since the f shell may be partly filled, and this calculation can't be relied on for which of its orbitals are filled.", "By Löwdin's projections, Ni1's d orbitals hold 8.88 electrons, and dxy + dx²−y² − (dxz + dyz)/2 − dz² is −0.01, with z along the axis of Vzz; Ni2's d orbitals hold 8.85 electrons, and dxy + dx²−y² − (dxz + dyz)/2 − dz² is −0.04, with z along the axis of Vzz. These counts move charge from anions to cations, so they compare only between sites with like neighbours, and to about 0.03 electron. A positive imbalance makes Vzz more positive, but uneven p orbitals, which aren't counted, often outweigh it.", "The gradient at Ni1 and Ni2 is less sure than the known error says. In our repeats of gradients over 0.3 × 10²¹ V/m² that passed our other checks, our DFT code's and VASP's sizes differed by over a quarter at 17 of 48 sites of Ni and 12 of 44 of Ir, against 4% of all others.", "At Si1, Si2 and Si3, a coarser mesh of k-points may change the gradient by up to a quarter, or by 0.04 × 10²¹ V/m² where it is small."]}, "run_times": {"this_property": ["Our DFT code, r²SCAN single point with electric field gradients, 2 runs (40 atoms, spin-polarised): 5.2 min (90 k-points) and 7.5 min (168 k-points) on 16 vCPUs (AMD EPYC).", "Our DFT code, r²SCAN single point (40 atoms, 144 k-points, spin-polarised): 7.8 min on 16 vCPUs (AMD EPYC).", "Together these used 5.5 vCPU-hours."]}}